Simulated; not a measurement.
{"formula": "Au2O(SeO3)2", "space_group": "Pba2", "property": "Seebeck coefficient against doping and temperature", "of": {"carriers": "holes"}, "method": {"name": "Boltzmann equation at a constant relaxation time, on HSE06's bands with spin–orbit coupling, as our own script fitted them to its levels and r²SCAN's", "program": "The DFT code and BoltzTraP2 26.3.1", "known_error": "In our only tests with gaps over 1 eV in r²SCAN, on three oxides and TiCoSb, whose gaps reach 2.2 eV, it fell short of all 14 measured coefficients, typically by a third. Our checks add no k-points between the lines that a note describes, so a value can occasionally be off by several times what they show, above all where many bands cross near an edge, as in a supercell."}, "notes": ["Each mass is that of one parabolic band with as many holes and the same conductivity or Seebeck coefficient.", "The values without an axis are for grains of all orientations side by side.", "While one sign of carrier conducts, the coefficient depends on how the relaxation time changes with energy, and not on its length. The second set of values has scattering in proportion to the density of states, which in doped crystals missed measurements by more, nearly always falling short, and sometimes had the wrong sign.", "Doping only moves the Fermi level in the static crystal's bands, which is crude at 10²¹ per cm³. Phonon drag and polarons are left out, and whether the crystal can be so doped or so heated isn't calculated.", "The remaining notes are on the crystal's structure and ground state.", "In our tests on compounds of Rh, Ir, Pd, Pt or Au with oxygen or a halogen, the gap in r²SCAN+rVV10 was typically 30 to 50% narrower than HSE06's, which may itself be too wide."], "caution": "Some of these results are doubtful; see the notes after them.", "values": {"net_doping_per_cm3": [1e+18, 1e+19, 1e+20, 1e+21], "seebeck_coefficient_microvolt_per_K": {"300 K": [785, 586, 388, 190], "600 K": [812, 614, 415, 212], "900 K": [838, 639, 441, 240]}, "seebeck_coefficient_with_scattering_by_density_of_states_microvolt_per_K": {"300 K": [744, 545, 348, 158], "600 K": [807, 608, 410, 212], "900 K": [863, 664, 466, 272]}, "seebeck_coefficient_by_axis_microvolt_per_K": {"a": {"300 K": [808, 609, 411, 210], "600 K": [821, 622, 424, 220], "900 K": [832, 633, 434, 232]}, "b": {"300 K": [759, 561, 362, 161], "600 K": [791, 592, 393, 190], "900 K": [827, 629, 430, 232]}, "c": {"300 K": [755, 557, 359, 164], "600 K": [805, 607, 408, 208], "900 K": [866, 667, 469, 275]}}, "conductivity_over_relaxation_time_1e18_per_ohm_m_s": {"300 K": [0.0017, 0.017, 0.17, 1.5], "600 K": [0.001, 0.01, 0.099, 0.92], "900 K": [0.00072, 0.0072, 0.072, 0.68]}, "conductivity_over_relaxation_time_by_axis_1e18_per_ohm_m_s": {"a": {"300 K": [0.0028, 0.028, 0.28, 2.7], "600 K": [0.0019, 0.019, 0.18, 1.7], "900 K": [0.0014, 0.014, 0.14, 1.3]}, "b": {"300 K": [0.0012, 0.012, 0.12, 1.0], "600 K": [0.00057, 0.0057, 0.057, 0.5], "900 K": [0.00039, 0.0039, 0.038, 0.35]}, "c": {"300 K": [0.0011, 0.011, 0.11, 0.91], "600 K": [0.00056, 0.0056, 0.056, 0.5], "900 K": [0.00042, 0.0042, 0.042, 0.4]}}, "fermi_level_below_the_valence_band_top_eV": {"300 K": [-0.19, -0.13, -0.07, 0.0], "600 K": [-0.42, -0.3, -0.18, -0.06], "900 K": [-0.66, -0.48, -0.3, -0.12]}, "conductivity_mass_in_electron_masses": {"300 K": [16, 17, 17, 18], "600 K": [28, 28, 29, 31], "900 K": [39, 39, 39, 42]}, "seebeck_mass_in_electron_masses": {"300 K": [9.5, 9.5, 9.5, 8.8], "600 K": [5.9, 5.9, 5.8, 5.3], "900 K": [4.8, 4.8, 4.8, 4.5]}, "highest_power_factor_over_relaxation_time_1e10_W_per_m_K2_s": {"300 K": 5.6, "600 K": 4.1, "900 K": 3.9}, "doping_at_that_power_factor_per_cm3": {"300 K": 1e+21, "600 K": 1e+21, "900 K": 1e+21}, "seebeck_coefficient_at_that_power_factor_microvolt_per_K": {"300 K": 190, "600 K": 212, "900 K": 240}, "gap_of_these_bands_eV": 3.03}, "structure": {"cell": {"a": 6.911, "b": 11.419, "c": 3.977}, "sites": [["Au", "4c", 0.1927, 0.0645, 0], ["Se", "4c", 0.1059, 0.3271, 0.2644], ["O", "2a", 0, 0, 0.6879], ["O", "4c", 0.0324, 0.2107, 0.0148], ["O", "4c", 0.1223, 0.6247, 0.3614], ["O", "4c", 0.1587, 0.4173, 0.9298]], "relaxed_in": "r²SCAN+rVV10", "starting_structure": "a calculated one from the Materials Project"}, "ground_state": {"method": "r²SCAN+rVV10", "program": "dft", "energy_above_hull_meV_per_atom": 5, "magnetic_order": "none"}, "notes_on_the_results": {"notes": ["The holes are so heavy that they may hop rather than move in bands, which the calculation assumes.", "The bands are r²SCAN's, corrected by a fit to HSE06's own levels at 38 k-points. Near the edges the fit misses a point that is left out of it by about 5 meV, on average.", "The bands have a gap of 3.03 eV, against a gap of 1.72 eV in r²SCAN with spin–orbit coupling.", "Within 0.3 eV of their top, the valence bands have maxima at a point near k = (0.22, 0.06, 0.5) (one valley, in one spin–orbit branch), at a point near k = (0.18, 0, 0) (one valley, in one spin–orbit branch, 0.01 eV lower), at the zone-boundary point k = (0, 0.5, 0.5) (one valley, in one spin–orbit branch, 0.02 eV lower), at a point near k = (0, 0.5, 0.33) (one valley, in one spin–orbit branch, 0.04 eV lower) and further off at other points. Here k is in the reciprocal axes of the conventional cell. Valleys with a barrier of under 15 meV between them count as one. Where the coupling parts the spins, a valley that is named for a point may lie beside it. Where two bands cross, the interpolation can make the crossing look like a valley.", "The sums count the calculated bands' states within 1.2 eV of the band edges, with BoltzTraP2's limit on the Fermi function's argument (fd._FD_XMAX) set to 60. For the second set, our script finds the mean squared velocity at each energy in bins of 0.005 meV, on up to eight randomly shifted k-meshes.", "BoltzTraP2 interpolated the bands from 657 k-points that symmetry leaves distinct, and misses further points near the edges by about 1 meV. The crystal's lattice planes lie up to 11.4 Å apart, so each k-point near a band edge was put on a line of 16 across the zone, at right angles to those planes. As a check, the sums were repeated with lines of half as many, and with a Fourier series that is smoother from one line to the next, each time with other random shifts. That changes the given tables of Seebeck coefficients and conductivities by 5% or less, with a coefficient's size taken as at least 86 μV/K and at most 500.", "The highest power factor is sought among the dopings of 10¹⁷ to 10²¹ per cm³ that give the coefficient the carriers' own sign, and leave the Fermi level within 0.5 eV of the gap. At 300, 600 and 900 K it is still rising at one of those limits."]}, "run_times": {"this_property": ["r²SCAN single point, 2 runs (22 atoms): 20 s (30 k-points) and 49 s (120 k-points) on 4 vCPUs (AMD EPYC).", "r²SCAN single point with band energies (22 atoms, 30 k-points, bands at 72 k-points): 19 s on 16 vCPUs (AMD EPYC).", "r²SCAN single point with band energies, 2 runs (22 atoms, 30 k-points): 22 s (bands at 8 k-points) and 32 s (bands at 26 k-points) on 4 vCPUs (AMD EPYC).", "r²SCAN+SOC single point with band energies, 7 runs (22 atoms, 30 k-points): from 24 s (bands at 8 k-points) to 60 s (bands at 43 k-points) on 16 vCPUs (AMD EPYC), summing to 4.5 min.", "Gaussian-process model of a hybrid's correction to the bands, 3 runs: 1 to 2 s each on 4 vCPUs (AMD EPYC), summing to 5 s.", "HSE06+SOC single point with band energies, 5 runs (22 atoms, 18 k-points, bands at 6 k-points, light settings): 1.7 to 2.0 min each on 32 vCPUs (AMD EPYC), summing to 9.3 min.", "r²SCAN+SOC single point with band energies, 8 runs (22 atoms, 30 k-points): from 2.9 min to 4.2 min (both of those: bands at 67 k-points) on 16 vCPUs (Intel Xeon), summing to 27 min.", "BoltzTraP2, band interpolation and Boltzmann transport, 3 runs (22 atoms, 32 bands): from 40 s (355 irreducible k-points) to 50 s (657 irreducible k-points) on 4 vCPUs (AMD EPYC), summing to 2.3 min.", "BoltzTraP2, band interpolation and search for valleys (22 atoms, 32 bands, 128 irreducible k-points): 4 s on 4 vCPUs (AMD EPYC).", "Together these used 14 vCPU-hours."]}}